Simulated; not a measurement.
{"formula": "Sc5MgSb6", "space_group": "C2/m", "property": "Bader charges", "method": {"name": "r²SCAN+rVV10, with Bader's analysis of the density", "program": "our DFT code", "known_error": "In our tests on over 100 crystals, our DFT code's and VASP's mean charges of an element differed by 0.01 e in the median, and by about 0.3 e at most, in perchlorates, where our DFT code's match a calculation with all the electrons."}, "notes": ["A Bader charge is not an oxidation state: in a salt it's usually smaller, and in an alloy it also counts how the atoms share the space.", "Our own script averages the atoms' charges, and gives any maximum of the density on a bond between two like atoms of a non-metal or metalloid to those atoms.", "Electrons between the atoms, as in an electride, count as an atom's unless the density has a maximum there.", "The values leave out spin–orbit coupling."], "values": {"mean_charges_e": {"Sc": 1.58, "Mg": 1.62, "Sb": -1.59}, "mean_basin_volumes_Å3": {"Sc": 12.2, "Mg": 6.8, "Sb": 39.4}}, "structure": {"cell": {"a": 7.2, "b": 12.47, "c": 7.196, "beta": 109.53}, "sites": [["Sc", "2a", 0, 0, 0], ["Sc", "4g", 0, 0.3342, 0], ["Sc", "4h", 0, 0.1671, 0.5], ["Mg", "2d", 0, 0.5, 0.5], ["Sb", "4i", 0.2474, 0, 0.7515], ["Sb", "8j", 0.248, 0.168, 0.249]], "relaxed_in": "r²SCAN+rVV10", "starting_structure": "a calculated one from the Alexandria database"}, "ground_state": {"method": "r²SCAN+rVV10", "program": "our DFT code", "energy_above_hull_meV_per_atom": 48, "magnetic_order": "none"}, "run_times": {"this_property": ["Our DFT code, r²SCAN+rVV10 single point with Bader charges (12 atoms, 288 k-points): 20 s on 16 vCPUs (AMD EPYC)."]}}